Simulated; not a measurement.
{"formula": "ScTiAu4", "space_group": "P4/mmm", "property": "Bader charges", "method": {"name": "r²SCAN, with Bader's analysis of the density", "program": "our DFT code", "known_error": "In our tests on over 100 crystals, our DFT code's and VASP's mean charges of an element differed by 0.01 e in the median, and by about 0.3 e at most, in perchlorates, where our DFT code's match a calculation with all the electrons."}, "notes": ["Sites are numbered by element in the order of the structure's list, and are given only where an element's atoms differ by 0.05 e or more.", "A Bader charge is not an oxidation state: in a salt it's usually smaller, and in an alloy it also counts how the atoms share the space.", "Our own script averages the atoms' charges, and gives any maximum of the density on a bond between two like atoms of a non-metal or metalloid to those atoms.", "Electrons between the atoms, as in an electride, count as an atom's unless the density has a maximum there.", "The values leave out spin–orbit coupling.", "The remaining notes are on the crystal's structure and ground state.", "r²SCAN can give a metal moments that are too large, or that the real one lacks, and can choose the wrong order."], "caution": "The crystal's structure or ground state is in some doubt; see the notes after the results.", "structure": {"cell": {"a": 3.484, "c": 8.674}, "sites": [["Sc", "1a", 0, 0, 0], ["Ti", "1d", 0.5, 0.5, 0.5], ["Au", "2g", 0, 0, 0.3393], ["Au", "2h", 0.5, 0.5, 0.1678]], "relaxed_in": "r²SCAN", "starting_structure": "a calculated one from the Alexandria database"}, "values": {"mean_charges_e": {"Sc": 1.7, "Ti": 1.57, "Au": -0.82}, "charges_of_unlike_sites_e": {"Au1": -0.79, "Au2": -0.85}, "mean_basin_volumes_Å3": {"Sc": 10.1, "Ti": 10.2, "Au": 21.3}}, "ground_state": {"method": "r²SCAN", "program": "our DFT code", "energy_above_hull_meV_per_atom": 6, "magnetic_order": "antiferromagnetic", "kind_of_order_is_decided_in_this_method": false}, "notes_on_the_results": {"notes": ["The remaining notes are on the crystal's structure and ground state.", "The magnetic order is undecided, since the lowest states are too close to rank with confidence."]}, "run_times": {"this_property": ["Our DFT code, r²SCAN single point with Bader charges (12 atoms, 392 k-points, spin-polarised): 25 s on 16 vCPUs (AMD EPYC)."]}}